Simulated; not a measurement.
{"formula": "Pb4SeBr6", "space_group": "Imm2", "property": "Seebeck coefficient against doping and temperature", "of": {"carriers": "electrons"}, "method": {"name": "Boltzmann equation at a constant relaxation time, on r²SCAN's bands with spin–orbit coupling and without rVV10", "program": "The DFT code and BoltzTraP2 26.3.1", "known_error": "In our only tests with gaps over 1 eV in r²SCAN, on three oxides and TiCoSb, whose gaps reach 2.2 eV, it fell short of all 14 measured coefficients, typically by a third."}, "notes": ["BoltzTraP2 interpolated the bands from 165 k-points that symmetry leaves distinct, and misses further points near the edges by about 1 meV.", "Each mass is that of one parabolic band with as many electrons and the same conductivity or Seebeck coefficient.", "The values without an axis are for grains of all orientations side by side.", "While one sign of carrier conducts, the coefficient depends on how the relaxation time changes with energy, and not on its length. The second set of values has scattering in proportion to the density of states, which in doped crystals missed measurements by more, nearly always falling short, and sometimes had the wrong sign.", "The highest power factor is sought among the dopings of 10¹⁷ to 10²¹ per cm³ that give the coefficient the carriers' own sign, and leave the Fermi level within 0.5 eV of the gap.", "Doping only moves the Fermi level in the static crystal's bands, which is crude at 10²¹ per cm³. Phonon drag and polarons are left out, and whether the crystal can be so doped or so heated isn't calculated.", "The remaining notes are on the crystal's structure and ground state.", "Without spin–orbit coupling, the gap in r²SCAN+rVV10 of a halide of Tl or Pb is typically about 10% too narrow.", "With spin–orbit coupling a gap in r²SCAN+rVV10 is usually too narrow, so it needn't be nearer the real one than the gap without."], "structure": {"cell": {"a": 4.332, "b": 15.765, "c": 9.859}, "sites": [["Pb", "2a", 0, 0, 0], ["Pb", "2b", 0, 0.5, 0.0315], ["Pb", "4d", 0, 0.2452, 0.7776], ["Se", "2a", 0, 0, 0.7147], ["Br", "4d", 0, 0.1189, 0.2949], ["Br", "4d", 0, 0.3102, 0.078], ["Br", "4d", 0, 0.3629, 0.4687]], "relaxed_in": "r²SCAN+rVV10", "starting_structure": "a calculated one from the Materials Project"}, "values": {"net_doping_per_cm3": [1e+18, 1e+19, 1e+20, 1e+21], "seebeck_coefficient_microvolt_per_K": {"300 K": [-441, -252, -118, -31], "600 K": [-568, -372, -194, -56], "900 K": [-631, -433, -243, -77]}, "seebeck_coefficient_with_scattering_by_density_of_states_microvolt_per_K": {"300 K": [-359, -171, -43, -6], "600 K": [-469, -274, -107, -10], "900 K": [-539, -342, -158, -22]}, "seebeck_coefficient_by_axis_microvolt_per_K": {"a": {"300 K": [-452, -264, -127, -29], "600 K": [-580, -384, -204, -54], "900 K": [-639, -441, -249, -75]}, "b": {"300 K": [-441, -253, -118, -29], "600 K": [-564, -368, -189, -50], "900 K": [-624, -427, -236, -72]}, "c": {"300 K": [-414, -224, -85, -47], "600 K": [-531, -336, -165, -77], "900 K": [-609, -413, -229, -97]}}, "conductivity_over_relaxation_time_1e18_per_ohm_m_s": {"300 K": [0.046, 0.44, 3.8, 24], "600 K": [0.037, 0.36, 3.4, 22], "900 K": [0.03, 0.3, 2.8, 19]}, "conductivity_over_relaxation_time_by_axis_1e18_per_ohm_m_s": {"a": {"300 K": [0.069, 0.68, 6.5, 46], "600 K": [0.062, 0.62, 5.9, 41], "900 K": [0.053, 0.53, 5.1, 36]}, "b": {"300 K": [0.038, 0.37, 3.2, 18], "600 K": [0.03, 0.3, 2.7, 16], "900 K": [0.024, 0.24, 2.2, 14]}, "c": {"300 K": [0.03, 0.28, 1.8, 8.0], "600 K": [0.019, 0.18, 1.4, 8.0], "900 K": [0.013, 0.13, 1.2, 7.5]}}, "fermi_level_above_the_conduction_band_bottom_eV": {"300 K": [-0.06, 0.0, 0.1, 0.31], "600 K": [-0.2, -0.08, 0.06, 0.29], "900 K": [-0.37, -0.19, 0.0, 0.27]}, "conductivity_mass_in_electron_masses": {"300 K": [0.62, 0.63, 0.74, 1.2], "600 K": [0.76, 0.77, 0.84, 1.3], "900 K": [0.94, 0.94, 1.0, 1.5]}, "seebeck_mass_in_electron_masses": {"300 K": [0.66, 0.69, 0.95, 1.0], "600 K": [0.89, 0.9, 0.98, 0.95], "900 K": [0.97, 0.97, 0.99, 0.89]}, "highest_power_factor_over_relaxation_time_1e10_W_per_m_K2_s": {"300 K": 5.5, "600 K": 14, "900 K": 20}, "doping_at_that_power_factor_per_cm3": {"300 K": 1e+20, "600 K": 2e+20, "900 K": 3e+20}, "seebeck_coefficient_at_that_power_factor_microvolt_per_K": {"300 K": -102, "600 K": -146, "900 K": -167}, "gap_of_these_bands_eV": 1.81}, "ground_state": {"method": "r²SCAN+rVV10", "program": "dft", "energy_above_hull_meV_per_atom": 28, "magnetic_order": "none"}, "notes_on_the_results": {"notes": ["The bands have a gap of 1.81 eV, against a gap of 2.31 eV without spin–orbit coupling.", "Within 0.3 eV of their bottom, the conduction bands have minima at the zone-boundary point k = (0, 1, 0) (one valley), at the zone-boundary point k = (0, 0.5, 0.5) (2 valleys, in one spin–orbit branch, 0.11 eV higher) and at a point near k = (0.31, 0, 0) (2 valleys, in one spin–orbit branch, 0.21 eV higher). Here k is in the reciprocal axes of the conventional cell. Valleys with a barrier of under 15 meV between them count as one. Where the coupling parts the spins, a valley that is named for a point may lie beside it."]}, "run_times": {"this_property": ["r²SCAN single point, 2 runs (11 atoms): 13 s (40 k-points) and 26 s (135 k-points) on 4 vCPUs (AMD EPYC).", "r²SCAN single point with band energies, 2 runs (11 atoms, 40 k-points): 16 s (bands at 12 k-points) and 29 s (bands at 44 k-points) on 4 vCPUs (AMD EPYC).", "r²SCAN+SOC single point with band energies, 3 runs (11 atoms, 40 k-points): from 19 s (bands at 30 k-points) to 60 s (bands at 131 k-points) on 16 vCPUs, summing to 1.9 min.", "BoltzTraP2, band interpolation and Boltzmann transport (11 atoms, 20 bands, 165 irreducible k-points): 6 s on 4 vCPUs (Intel Xeon).", "BoltzTraP2, band interpolation and search for valleys (11 atoms, 20 bands, 165 irreducible k-points): 4 s on 4 vCPUs (Intel Xeon).", "Together these used 37 vCPU-minutes."]}}